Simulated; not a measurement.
{"formula": "Zr4InN2", "space_group": "Cmcm", "property": "optical response and colour of a metal", "method": {"name": "r²SCAN", "program": "dft", "known_error": "In our tests on 21 metals, its reflectance near 633 nm missed the measured one by 4 percentage points in the median, but by 19 to 28 in copper, TiN and AuAl₂, and in an earlier test by 38 in VN."}, "notes": ["The spectrum is that of independent particles, without local fields or spin–orbit coupling. The free electrons' damping isn't calculated, but taken as 0.1 eV. The transitions between bands are smeared by 0.1 eV, and their lifetimes, which would smooth peaks and dips, are left out.", "A reflectance is a flat surface's at normal incidence, and the colour is that of its mirror reflection in daylight. They and ε are means over polarisations. The film is free-standing and has that mean ε, and the sunlight is AM1.5G. The sphere is far smaller than the wavelength, and a value for a range is a mean over photon energy.", "The lowest plasmon is taken as the first energy at which ε₁ rises through zero with an ε₂ under 2, or under 5 if that zero is sharp. The strongest peak of energy loss can lie far higher. Over 8 eV ε₁ often grazes zero, so the plasmon can be many eV wide, and another zero could have counted. Its energy hasn't been tested against measurement."], "values": {"unscreened_plasma_energy_of_free_electrons_eV": 3.25, "least_unscreened_plasma_energy_over_polarisations_eV": 2.35, "polarisation_of_plasmon_and_onset": "along a", "lowest_plasmon_eV": 15.44, "interband_onset_eV": null, "reflectance_percent": {"450 nm": 46, "550 nm": 47, "633 nm": 51, "650 nm": 51}, "permittivity_at_633_nm": {"ε1": 0.34, "ε2": 17}, "interband_ε2": {"0.5 eV": 52, "0.75 eV": 36, "1 eV": 33, "1.25 eV": 27, "1.5 eV": 23, "2 eV": 17, "3 eV": 13, "5 eV": 7.6}, "colour_CIELAB": {"L*": 75, "a*": 1, "b*": 2, "C*": 2}, "sunlight_absorbed_by_an_opaque_piece_percent": 46, "daylight_through_a_10_nm_film_percent": 29, "width_of_hyperbolic_range_eV": 0.0, "absorption_of_a_small_sphere_in_water_um2_per_um3": {"400 to 700 nm": 17, "700 to 1350 nm": 5.7}, "mean_interband_ε2_from_800_to_2500_nm": 33}, "structure": {"cell": {"a": 3.43, "b": 11.416, "c": 11.84}, "sites": [["Zr", "4a", 0, 0, 0], ["Zr", "4c", 0, 0.4101, 0.25], ["Zr", "8f", 0, 0.2562, 0.5996], ["In", "4c", 0, 0.1098, 0.25], ["N", "8f", 0, 0.3678, 0.0609]], "relaxed_in": "r²SCAN", "starting_structure": "a calculated one from the Alexandria database"}, "ground_state": {"method": "r²SCAN", "program": "dft", "energy_above_hull_meV_per_atom": 87, "magnetic_order": "none"}, "notes_on_the_results": {"notes": ["The free electrons' plasma energy is 3.25 eV (4.4 along a, 2.3 along b and 2.6 along c). The plasmon is given for light polarised along a, where the crystal conducts best. That polarisation's ε₁ first rises through zero at 1.71 eV, but with an ε₂ of 18 that is too damped to count as a plasmon. The lowest zero that is sharp, or has little loss, is the plasmon at 15.44 eV.", "For light polarised along a, the ε₂ of the transitions between bands is already over 1 at 0.3 eV, the lowest energy that is looked at, so no onset is given. A clear window, in which it stays under 1 just above the plasmon, is looked for only where the plasmon lies under 5 eV.", "At 633 nm, by axis, ε is 0.05 + 18i along a, −0.29 + 17i along b and 1.3 + 16i along c. Depending on the polarisation, it reflects 52% along a, 52% along b and 49% along c, a contrast of 3 points.", "The absorption of a small sphere of it in water has no strong, clear peak between 0.5 and 5 eV, but rises to 50 μm² per μm³ by 5 eV. The sphere's plasmon needs ε₁ near −3.5 and a small ε₂.", "From 2.47 eV to 4.07 eV, ε₁ is negative for one polarisation and positive for another, and that is the widest of several such stretches. But to count as hyperbolic it has to be larger in size than ε₂ in both, and no such range is 0.05 eV wide. Within that stretch it comes nearest at 3.25 eV, where ε is −1.6 + 11i along a, 1.8 + 12i along b and 0.36 + 12i along c."]}, "run_times": {"this_property": ["r²SCAN single point with independent-particle optics (14 atoms, 324 k-points, 110 empty bands): 17 min on 16 vCPUs (AMD EPYC)."]}}